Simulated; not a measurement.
{"formula": "NiMn2(PO4)3", "space_group": "C2", "property": "band gap and magnetic moments under pressure", "method": {"name": "r²SCAN+U (U = 2.4 eV on Ni and 1.7 eV on Mn), from cells of slightly less and more volume with the shape and atoms relaxed, at 0 K", "program": "dft", "known_error": "In our tests of r²SCAN on nine mostly stiff crystals without moments, the gap's dE/d ln V was on average 1.0 eV from the measured one and its dE/dP 7 meV per GPa, though a soft crystal's error per GPa can be many times that, and those tests say nothing of a magnet's slopes."}, "notes": ["The remaining notes are on the crystal's structure and ground state.", "In our tests on oxides, the gap in r²SCAN with a U missed measured ones by 0.5 eV on average, and was about as often too wide as too narrow.", "r²SCAN+U can choose the wrong magnetic order, or give one to a crystal that really has none.", "With a U, an order of the d orbitals can distort a crystal far more than it really does."], "caution": "Some of these results are doubtful; see the notes after them.", "values": {"gap_slope_with_pressure_meV_per_GPa": 3.0, "gap_slope_with_log_volume_eV": -0.44, "least_direct_gap_slope_with_log_volume_eV": -0.38, "log_moment_slope_with_log_volume": 0.27, "hydrostatic_bulk_modulus_GPa": 147}, "structure": {"cell": {"a": 14.202, "b": 8.482, "c": 8.458, "beta": 125}, "sites": [["Ni", "4c", 0.2488, 0, 0.2458], ["Mn", "4c", 0.1076, 0.5008, 0.8903], ["Mn", "4c", 0.1107, 0.001, 0.3957], ["P", "2a", 0, 0.7881, 0], ["P", "2b", 0, 0.7025, 0.5], ["P", "4c", 0.1465, 0.1485, 0.7941], ["P", "4c", 0.1474, 0.3555, 0.2848], ["O", "4c", 0.031, 0.3955, 0.2452], ["O", "4c", 0.0339, 0.0946, 0.7577], ["O", "4c", 0.0546, 0.687, 0.9228], ["O", "4c", 0.0673, 0.7958, 0.4461], ["O", "4c", 0.0912, 0.5899, 0.6659], ["O", "4c", 0.0971, 0.8919, 0.1592], ["O", "4c", 0.1598, 0.416, 0.1284], ["O", "4c", 0.1618, 0.1089, 0.6377], ["O", "4c", 0.1663, 0.3306, 0.8196], ["O", "4c", 0.1689, 0.1777, 0.2982], ["O", "4c", 0.2339, 0.4341, 0.4847], ["O", "4c", 0.238, 0.0749, 0.996]], "relaxed_in": "r²SCAN+U (U = 2.4 eV on Ni and 1.7 eV on Mn)", "starting_structure": "a calculated one from the Materials Project"}, "ground_state": {"method": "r²SCAN+U", "program": "dft", "energy_above_hull_meV_per_atom": 41, "band_gap_eV": 0.86, "magnetic_order": "antiferromagnetic"}, "notes_on_the_results": {"notes": ["With 2% less and more volume (steps of 0.02 in ln V), and the shape and atoms relaxed, in the same magnetic order, the pressure changes by +3.09 and −2.77 GPa, which is a bulk modulus of 147 GPa. Each 1% of volume changes a by 0.37%, b by 0.26% and c by 0.46%, and the angles too.", "The r²SCAN+U gap changes by +9 meV when squeezed and by −9 meV when stretched, so dE/d ln V is −0.44 eV and dE/dP is 3.0 meV per GPa.", "The least direct gap changes by +7 meV when squeezed and by −8 meV when stretched, so its dE/d ln V is −0.38 eV and its dE/dP is 2.6 meV per GPa.", "The integral of the spin density's size, which is 0.52 μB per atom, changes by −0.50% when squeezed and by +0.56% when stretched, so d ln m/d ln V is 0.27.", "In this method a strain lowers the structure's energy, so it is mechanically unstable, and these results are for it with its symmetry kept.", "A slope of under 1 eV in the volume is within the method's error, so even its sign is unsure.", "The remaining notes are on the crystal's structure and ground state.", "The crystal's relaxation began in space group R-3c with 36 atoms in the primitive cell, and didn't keep that symmetry."]}, "run_times": {"this_property": ["r²SCAN+U relaxation in a fixed cell, 7 runs (36 atoms, 105 k-points, spin-polarised): from 5.4 min (6 steps) to 9.8 min (10 steps) on 16 vCPUs (AMD EPYC), summing to 55 min.", "r²SCAN+U single point with band energies, 3 runs (36 atoms, 105 k-points, bands at 50 k-points, spin-polarised): 2.0 to 2.2 min each on 16 vCPUs (AMD EPYC), summing to 6.3 min.", "Together these used 16 vCPU-hours."]}}